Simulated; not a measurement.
{"formula": "MgAg14Ga", "space_group": "Amm2", "property": "electric field gradients and quadrupole couplings", "method": {"name": "r²SCAN", "program": "dft", "known_error": "In our tests on 74 crystals, 83 quadrupole couplings of various elements lay typically 10% from the measured ones, and within 25% four times in five, though small ones can be far off."}, "caution": "Some of these results are doubtful; see the notes after them.", "structure": {"cell": {"a": 9.468, "b": 5.85, "c": 9.974}, "sites": [["Mg", "2a", 0, 0, 0], ["Ag", "2b", 0.5, 0, 0.1615], ["Ag", "2b", 0.5, 0, 0.6607], ["Ag", "4c", 0.2481, 0, 0.3307], ["Ag", "4c", 0.2519, 0, 0.8304], ["Ag", "4d", 0, 0.2488, 0.7507], ["Ag", "4e", 0.5, 0.249, 0.4118], ["Ag", "8f", 0.2478, 0.2501, 0.0797], ["Ga", "2a", 0, 0, 0.5031]], "relaxed_in": "r²SCAN", "starting_structure": "a calculated one from the Alexandria database"}, "values": {"sites": null}, "ground_state": {"method": "r²SCAN", "program": "dft", "energy_above_hull_meV_per_atom": 13, "magnetic_order": "none"}, "notes_on_the_results": {"notes": ["The gradients are for atoms at rest. Vzz is the tensor's principal value of largest size, in 10²¹ V/m², and η its asymmetry. C_Q is the size of eQVzz/h, for ⁶⁹Ga, which has spin 3/2 and Q = +171 mb (Stone, IAEA, INDC(NDS)-0833, 2021). A site's number counts its element's sites in the structure's order. None is given as a value, since a gradient at Ga didn't settle.", "The gradient at Ga didn't settle, since its Vzz of about −1.76 changes by 0.51 on a coarser mesh of k-points.", "Vzz at other sites: Mg +0.15 (with η = 0.90, so of unsure sign), Ag1 +0.11, Ag2 +0.98, Ag3 +0.85 (with η = 1.00, so of unsure sign), Ag4 +1.30, Ag5 +2.90, Ag6 +0.27 (with η = 0.85, so of unsure sign), Ag7 +1.78. Vzz at Mg, Ag1, Ag2, Ag3, Ag4 and Ag6 is unsure, since it changes much with the k-points.", "At another element's site that isn't called unsure, a coarser mesh of k-points may change the gradient by up to a quarter, or by 0.04 × 10²¹ V/m² where it is small."]}, "run_times": {"this_property": ["r²SCAN single point with electric field gradients, 2 runs (16 atoms): 25 s (336 k-points) and 1.7 min (847 k-points) on 16 vCPUs (Intel Xeon)."]}}